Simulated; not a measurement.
{"formula": "HgAs2", "space_group": "C2/m", "property": "plasma frequency and Fermi velocity", "method": {"name": "r²SCAN+rVV10", "program": "The DFT code and BoltzTraP2 26.3.1", "known_error": "In our tests on 28 metals, its plasma frequencies missed the measured ones by 13% in the median and were mostly too high, most of all in the magnets Fe and FeSn, at 1.7 and 2.6 times the measured."}, "notes": ["BoltzTraP2 interpolated the bands from 2130 irreducible k-points. The sums over the Fermi surface are at 300 K, without spin–orbit coupling. The plasma frequency is Drude's, unscreened. All electrons are taken to have one mean free path λ, which isn't calculated. Correlations that make electrons heavier are left out."], "values": {"plasma_frequency_eV": 2.26, "rms_fermi_velocity_1e5_m_per_s": 6.79, "resistivity_times_mean_free_path_1e-16_ohm_m2": 70.9, "lowest_plasma_frequency_eV": 1.16, "highest_plasma_frequency_eV": 3.43, "resistivity_times_mean_free_path_along_best_axis_1e-16_ohm_m2": 35.5, "resistivity_times_mean_free_path_along_worst_axis_1e-16_ohm_m2": 179}, "structure": {"cell": {"a": 11.169, "b": 3.526, "c": 4.383, "beta": 112.46}, "sites": [["Hg", "2a", 0, 0, 0], ["As", "4i", 0.1919, 0, 0.8076]], "relaxed_in": "r²SCAN+rVV10", "starting_structure": "a calculated one from the Alexandria database"}, "ground_state": {"method": "r²SCAN+rVV10", "program": "dft", "energy_above_hull_meV_per_atom": 55, "magnetic_order": "none"}, "notes_on_the_results": {"notes": ["The plasma frequency is 3.43 eV at 2° from a, 1.47 along b and 1.16 at 2° from the normal to the ab plane, with a root mean square of 2.26. On their own k-mesh, these sums have 0.11 states per eV and atom at the Fermi level.", "The resistivity times λ is 35.5 × 10⁻¹⁶ Ω m² at 3° from a, 116 along b and 179 at 3° from the normal to the ab plane, with a harmonic mean of 70.9.", "The remaining notes are on the crystal's structure and ground state.", "Another structure of this formula, one built by analogy with a form of CdAs₂, in space group I4_122, lies 17 meV per atom below the crystal."]}, "run_times": {"this_property": ["r²SCAN+rVV10 single point with band energies, 3 runs (3 atoms, 576 k-points): from 14 s (bands at 320 k-points) to 18 s (bands at 282 k-points) on 4 vCPUs (AMD EPYC), summing to 48 s.", "r²SCAN+rVV10 single point with band energies, 2 runs (3 atoms, 576 k-points): 8 s (bands at 684 k-points) and 14 s (bands at 2,130 k-points) on 16 vCPUs (AMD EPYC).", "BoltzTraP2, band interpolation and Boltzmann transport, 3 runs (3 atoms, 2 bands): from 5 s (282 irreducible k-points) to 22 s (2,130 irreducible k-points) on 4 vCPUs (Intel Xeon), summing to 33 s.", "Together these used 11 vCPU-minutes."]}}